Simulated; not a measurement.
{"formula": "YMo2SbO9", "space_group": "C2/c", "property": "elastic stiffness", "method": {"name": "r²SCAN, from the stresses under strains of about 1% with the atoms relaxed, at 0 K", "program": "dft", "known_error": "In our tests of r²SCAN on semiconductors and insulators without moments, the bulk modulus was typically 6% from the measured one (167 crystals), and the shear modulus 4%, mostly too high (57)."}, "notes": ["The constants are the independent ones, in Voigt's notation, with x along a and y in the plane of a and b.", "The first three moduli are a polycrystal's, as Hill's means of Reuss's and Voigt's bounds, and they give the sound speeds and the Debye temperature. The hydrostatic bulk modulus is a single crystal's, in the limit of zero pressure. The minimum conductivity is Cahill's estimate of what vibrations alone would carry in the same solid fully disordered, at high temperature, and isn't the crystal's.", "An elastically stable crystal can still have unstable vibrations.", "The values leave out spin–orbit coupling.", "The remaining notes are on the crystal's structure and ground state.", "In a wide-gap oxide of Ti, V, Nb, Ta, Mo or W, the gap in r²SCAN is typically 0 to 15% below the measured edge of absorption, by our tests."], "structure": {"cell": {"a": 12.914, "b": 14.119, "c": 10.712, "beta": 123.86}, "sites": [["Y", "4e", 0, 0.1258, 0.25], ["Y", "4e", 0, 0.6714, 0.25], ["Mo", "8f", 0.1533, 0.1067, 0.0267], ["Mo", "8f", 0.2464, 0.1879, 0.6957], ["Sb", "8f", 0.135, 0.4822, 0.5343], ["O", "8f", 0.0182, 0.4416, 0.6011], ["O", "8f", 0.0806, 0.0147, 0.899], ["O", "8f", 0.0831, 0.2141, 0.9341], ["O", "8f", 0.1176, 0.263, 0.2729], ["O", "8f", 0.1343, 0.0883, 0.176], ["O", "8f", 0.1402, 0.1648, 0.5046], ["O", "8f", 0.1791, 0.269, 0.7549], ["O", "8f", 0.1876, 0.4085, 0.9231], ["O", "8f", 0.2133, 0.4232, 0.2013]], "relaxed_in": "r²SCAN", "starting_structure": "a calculated one from the Materials Project"}, "values": {"bulk_modulus_GPa": 52.8, "shear_modulus_GPa": 29.3, "young_modulus_GPa": 74.2, "poisson_ratio": 0.27, "elastically_stable": true, "elastic_constants_GPa": {"C11": 130, "C12": 41.3, "C13": 29.8, "C22": 77.9, "C23": 35.1, "C33": 71.2, "C44": 34.2, "C55": 28.6, "C66": 30.9, "C15": -4.1, "C25": -1.3, "C35": -4.0, "C46": -0.3}, "density_g_per_cm3": 4.48, "hydrostatic_bulk_modulus_GPa": 50.9, "bulk_modulus_bounds_GPa": [50.9, 54.7], "shear_modulus_bounds_GPa": [28.3, 30.3], "universal_anisotropy_index": 0.42, "bulk_over_shear_modulus": 1.8, "young_moduli_along_x_y_z_GPa": [106, 54.5, 53.9], "linear_compressibilities_along_x_y_z_per_TPa": [3.43, 6.84, 9.36], "longitudinal_sound_speed_km_per_s": 4.53, "transverse_sound_speed_km_per_s": 2.56, "mean_sound_speed_km_per_s": 2.85, "debye_temperature_K": 339, "minimum_lattice_thermal_conductivity_W_per_m_K": 0.86}, "ground_state": {"method": "r²SCAN", "program": "dft", "energy_above_hull_meV_per_atom": 0, "magnetic_order": "none"}, "run_times": {"this_property": ["r²SCAN relaxation in a fixed cell for the elastic constants, 5 runs (52 atoms, 3×3×3 k-mesh): from 48 s (1 step) to 11 min (7 steps) on 4 vCPUs, summing to 21 min.", "r²SCAN relaxation in a fixed cell for the elastic constants, 3 runs (52 atoms, 3×3×3 k-mesh, 7 steps): 50 s to 2.1 min each on 16 vCPUs, summing to 4.0 min.", "r²SCAN relaxation in a fixed cell for the elastic constants (52 atoms, 3×3×3 k-mesh, 6 steps): 6 s on one H100 GPU.", "Together these used 2.4 vCPU-hours and 6 s of an H100."]}}